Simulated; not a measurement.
{"formula": "Ba7Zr(BO3)6", "space_group": "R-3", "property": "spin–orbit splittings at the band edges", "method": {"name": "r²SCAN with spin–orbit coupling", "program": "dft", "known_error": "In our tests on 11 semiconductors with no atom heavier than tellurium, r²SCAN's split-off energies were typically 5% under the measured ones (in Carrier and Wei, arXiv:cond-mat/0403409), while its gaps are usually too narrow, and its spin splittings have had only one test against measurement (Sakano et al., arXiv:1205.3005)."}, "notes": ["The bands, and so the gap, were made self-consistent with spin–orbit coupling, with no atom moved.", "The crystal has an inversion, which with time reversal keeps every level twofold, so no band's spins are split.", "Coordinates of k are in the reciprocal axes of the conventional cell.", "The remaining notes are on the crystal's structure and ground state.", "The gap in r²SCAN is typically 20 to 30% too narrow, by our tests."], "caution": "Some of these results are doubtful; see the notes after them.", "structure": {"cell": {"a": 13.146, "c": 9.697}, "sites": [["Ba", "3a", 0, 0, 0], ["Ba", "18f", 0.0396, 0.4667, 0.309], ["Zr", "3b", 0, 0, 0.5], ["B", "18f", 0.0583, 0.1952, 0.248], ["O", "18f", -0.0032, 0.7459, 0.7961], ["O", "18f", 0.0382, 0.1495, 0.3839], ["O", "18f", 0.0443, 0.8656, 0.1677]], "relaxed_in": "r²SCAN", "starting_structure": "a guess, made by putting other elements into another crystal's structure, and relaxing or resizing it with learned potentials"}, "values": {"r²SCAN_gap_without_the_coupling_eV": 4.57, "r²SCAN_gap_with_the_coupling_eV": 4.57, "valence_top_at": "near k = (0.17, 0.5, 0.17)", "conduction_bottom_at": "Γ", "valence_spin_splitting_meV": 0, "valence_spin_splitting_coefficient_α_eV_Å": 0, "conduction_spin_splitting_meV": 0, "conduction_spin_splitting_coefficient_α_eV_Å": 0}, "ground_state": {"method": "r²SCAN", "program": "dft", "energy_above_hull_meV_per_atom": 0, "magnetic_order": "none"}, "notes_on_the_results": {"notes": ["Without the coupling, the conduction edge at Γ has three levels within 103 meV. With it, the second pair of levels there lies 88 meV higher than the first, and the third 142 meV higher. The closest fit to one threefold level has a split-off energy of 68 meV, with the reverse of the coupling's sign in p orbitals. That doesn't count as a value, since unrelated levels can fit an energy so far under their spread by chance.", "Without the coupling, the valence edge isn't a threefold level that lies clear of the other bands, so it gets no split-off energy."]}, "run_times": {"this_property": ["r²SCAN+SOC single point with band energies (32 atoms, 3×3×3 k-mesh, with a search for the band edges over many further k-points): 25 s on 16 vCPUs (AMD EPYC)."]}}